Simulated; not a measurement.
{"formula": "Mg3MnAu6", "space_group": "P2_1/m", "property": "magnetic ground state among collinear orders", "method": {"name": "r²SCAN", "program": "dft", "known_error": "On metals of V to Ni other than oxides and halides in our tests, it told rightly whether a magnet has a net moment or is an antiferromagnet in 82 of 96, made strong magnets' net moments 14% too large on average, and gave moments to 13 of 22 that have no magnetic order. Its competing phases and elements may have used any of our builds. Put on one zero, their energies agreed within 0.13 meV per atom in nine of ten, but about one magnetic run in fifty ended in another state."}, "notes": ["The moments are spins alone, and a site's is that within a sphere whose radius is about 0.4 of its atom's shortest bond.", "A label such as Au2 counts that element's sites, in the structure's order.", "The values with spin–orbit coupling rest on a further run, with no atom moved and the spins started along c. All the others leave it out.", "Plain r²SCAN's moments in the antiferromagnetic metals that we tested were about right where the measured ones are large, but 1 to 2 μB too high where those are about 2 μB or less. Plain r²SCAN also gives moments, small or large, to many metals that have no magnetic order."], "caution": "Some of these results are doubtful; see the notes after them.", "structure": {"cell": {"a": 7.771, "b": 4.711, "c": 10.14, "beta": 111.26}, "sites": [["Mg", "2e", 0.0477, 0.25, 0.3796], ["Mg", "2e", 0.2754, 0.25, 0.9854], ["Mg", "2e", 0.856, 0.25, 0.7819], ["Mn", "2e", 0.4547, 0.25, 0.5796], ["Au", "2e", 0.1539, 0.25, 0.6747], ["Au", "2e", 0.3646, 0.25, 0.2902], ["Au", "2e", 0.5582, 0.25, 0.8659], ["Au", "2e", 0.6677, 0.25, 0.1696], ["Au", "2e", 0.7532, 0.25, 0.4866], ["Au", "2e", 0.9743, 0.25, 0.0789]], "relaxed_in": "r²SCAN", "starting_structure": "a calculated one from the Alexandria database"}, "values": {"magnetic_order": "antiferromagnetic", "kind_of_order_is_decided_in_this_method": false, "net_moment_μB_per_formula_unit": 0.0, "site_moments_μB": {"Mn": [4.2, -4.2], "Au2": [0.03, -0.03], "Au5": [0.04, -0.04]}, "with_spin_orbit": {"sizes_of_spin_moments_μB": {"Mn": 4.19}}, "without_it_on_the_same_k_points": {"sizes_of_spin_moments_μB": {"Mn": 4.2}}, "list_of_orders": [{"order": "the ground state's order (spins opposed in none of the Mn–Mn pairs at 3.07 Å, none at 7.07 Å and all at 8.64 Å)", "energy_meV_per_magnetic_atom": -6.8}, {"order": "parallel spins", "energy_meV_per_magnetic_atom": 0}, {"order": "spins opposed in all of the Mn–Mn pairs at 3.07 Å, all at 7.07 Å and all at 8.64 Å", "energy_meV_per_magnetic_atom": 7.5}, {"order": "spins opposed in none of the Mn–Mn pairs at 3.07 Å, all at 7.07 Å and half at 8.64 Å", "energy_meV_per_magnetic_atom": 7.9}]}, "ground_state": {"method": "r²SCAN", "program": "dft", "energy_above_hull_meV_per_atom": 25}, "notes_on_the_results": {"notes": ["By their coarse meshes of k-points, the list's energies can be several meV off.", "The magnetic order is undecided, since the lowest states are too close to rank with confidence. One of them has a net moment of 4.4 μB per formula unit, and the values are for another. Spins are parallel out to 7.77 Å, and opposed in all of the Mn–Mn pairs at 8.62 Å and in none at 9.09 Å. The spins form (001) layers 1.5 to 7.9 Å apart, two up and two down.", "This is the lowest state found from ten collinear starts. The list's distances and energies, per Mn, are from rougher runs with fewer k-points, on the structure relaxed from parallel spins. With the two compared states relaxed and with the full k-points, this state lies 0.3 meV per Mn below parallel spins. The list leaves out further states, from +15.5 up."]}}